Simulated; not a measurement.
{"formula": "GaTa4Se8", "space_group": "F-43m", "property": "surface energy and work function", "of": {"face": "(1 1 0)", "termination": "2 Se, with Ta at 0.49 Å beneath it as cut"}, "method": {"name": "r²SCAN on a slab", "program": "dft", "known_error": "In our r²SCAN tests, work functions were 0.2 eV too low on average and up to 0.7 (37 faces of 16 crystals), and five elements' mean surface energies within 21% of measurement; compounds' are untested."}, "notes": ["The surface stress is rough: in our test on one face of a metal, it went from 0.8 to 1.9 N/m with the mesh and the thickness.", "The cut isn't flat, but goes round some atoms.", "The cut breaks 10.4 Ta–Se (2.79 Å) bonds per nm², for the two new faces together.", "The slab is bare and stoichiometric. A learned potential (PET-OMat) chose its cut and starting positions, from which r²SCAN relaxed it. A reconstruction may have been missed, and no other thickness was tried.", "The values leave out spin–orbit coupling."], "structure": {"cell": {"a": 10.442}, "sites": [["Ga", "4a", 0, 0, 0], ["Ta", "16e", 0.3979, 0.3979, 0.3979], ["Se", "16e", 0.1348, 0.1348, 0.1348], ["Se", "16e", 0.6352, 0.6352, 0.6352]], "relaxed_in": "r²SCAN", "starting_structure": "a measured one from the Crystallography Open Database", "slab": {"atoms": 39, "thickness_A": 11.1, "surface_cell": {"a": 7.38, "b": 10.44, "gamma": 90.0}}}, "values": {"surface_energy_J_per_m2": 0.6, "work_function_eV": 4.45, "tensile_surface_stress_averaged_over_directions_N_per_m": 0.2, "outer_atoms_move_out_from_slab_middle_A": {"Se": 0.04}}, "ground_state": {"method": "r²SCAN", "program": "dft", "energy_above_hull_meV_per_atom": 2, "magnetic_order": "none"}, "notes_on_the_results": {"notes": ["The remaining notes are on the crystal's structure and ground state.", "The ground state's Fermi level lies about 0.3 eV above a gap of about 0.4 eV, with 1 electron between them for every 13 atoms."]}, "run_times": {"this_property": ["The learned potential PET-OMat, first guess at the structure, which DFT may not use (13 atoms): 7 s on 4 vCPUs (AMD EPYC).", "The learned potential PET-OMat, screening and relaxations of candidate slabs, 3 runs (at most 112 atoms): from 82 s (1 face) to 5.3 min (7 faces) on 16 vCPUs (AMD EPYC), summing to 8.6 min.", "r²SCAN relaxation in a fixed cell, 3 runs (cell with vacuum): from 24 s (26 atoms, 25 k-points, 5 steps) to 93 s (39 atoms, 20 k-points, 9 steps) on 16 vCPUs (AMD EPYC), summing to 2.5 min.", "r²SCAN single point, 3 runs (cell with vacuum): from 26 s (26 atoms, 64 k-points) to 89 s (39 atoms, 48 k-points) on 16 vCPUs (AMD EPYC), summing to 2.5 min.", "r²SCAN single point, 3 runs (13 atoms): from 2.6 min (704 k-points) to 3.1 min (864 k-points) on 4 vCPUs (AMD EPYC), summing to 8.6 min.", "Together these used 4.2 vCPU-hours.", "These runs were for 3 cuts of its faces together."]}}